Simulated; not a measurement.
{"formula": "Rh3Zn5", "space_group": "I4/mmm", "property": "orbital make-up of the electronic states", "method": {"name": "r²SCAN, with Löwdin's projections of the states", "program": "our DFT code", "known_error": "In our tests on 61 crystals, our DFT code and VASP agreed within 0.05 eV on a centre and 1 point on a share nine times in ten, but another choice of orbitals often changes a share by 10 to 60% of itself, and typically moves a centre by 0.1 eV, or by 0.3 for an early metal's d and 0.7 for a metal's p."}, "notes": ["Our DFT code projects the states on free atoms' orbitals, made orthogonal by Löwdin's method, and our own script averages over energy, so counts and shares are approximate.", "A shell's centre is the mean energy of the middle 80% of its filled states, over all its element's atoms, and its marks are the means around their 10% and 90% points. Its count includes its share of the bonds, so a formally empty shell has one too.", "In our tests against measurement (in arXiv:1505.05245 and arXiv:2007.11150), r²SCAN put the d states of Zn and Cd 1.6 to 3.2 eV too high.", "Energies are from the Fermi level, and states are counted down to −12 eV, or −17 for Zn 3d. A shell may have gaps between its marks, so its centre is a mean and needn't be a level. Weight in a distant band can pull a mark far out, and the centre too.", "Densities of states are of both spins, and are converged to about 5%, except beside narrow peaks and in dips. Those at the Fermi level are averaged over about 0.1 eV, so beside a steep edge they take in its tail."], "caution": "Some of these results are doubtful; see the notes after them.", "structure": {"cell": {"a": 4.259, "c": 11.795}, "sites": [["Rh", "2a", 0, 0, 0], ["Rh", "4e", 0, 0, 0.2529], ["Zn", "2b", 0, 0, 0.5], ["Zn", "8g", 0, 0.5, 0.1283]], "relaxed_in": "r²SCAN", "starting_structure": "a calculated one from the Alexandria database"}, "values": {"filled_shells": {"Rh 4d": {"electrons_per_atom": 8.8, "centre_eV": -2.37, "lower_mark_eV": -5.1, "upper_mark_eV": -1.0}, "Zn 3d": {"electrons_per_atom": 10.0, "centre_eV": -7.44, "lower_mark_eV": -8.2, "upper_mark_eV": -6.7}}, "states_at_the_fermi_level_per_eV_per_atom": 0.24, "mean_states_per_eV_per_atom_in_ranges_from_the_fermi_level": {"−1.5 to 0 eV": 0.78, "−0.3 to 0 eV": 0.26, "0 to 0.3 eV": 0.24, "0 to 1.5 eV": 0.33}, "shares_at_the_fermi_level_percent": {"Rh 4d": 49, "Zn 3d": 3, "the rest": 48}, "states_at_the_fermi_level_per_eV_per_atom_of_its_element": {"Rh 4d": 0.31, "Zn 3d": 0.01}}, "ground_state": {"method": "r²SCAN", "program": "our DFT code", "energy_above_hull_meV_per_atom": 25, "magnetic_order": "none"}, "notes_on_the_results": {"notes": ["Within 1.5 eV of the Fermi level the density of states, per eV and atom and averaged over about 0.1 eV, is highest (1.79) at −1.45 eV. It stays above half of that from −1.88 to −0.93 eV, which reaches beyond those 1.5 eV. Within 1.5 eV of the Fermi level it is lowest (0.24) at the Fermi level.", "The rest of the states lies in shells that aren't named, such as most elements' outer s, or in no orbital, as between the atoms. At the Fermi level it is so large that the named shells are a poor description. Most metals' empty p shells aren't projected on, so their neighbours' counts and shares take in part of that weight.", "The remaining notes are on the crystal's structure and ground state.", "The crystal's relaxation began in space group Fmmm with 8 atoms in the primitive cell, and ended within 0.03 Å of the higher symmetry of space group I4/mmm.", "Another structure of this formula, one from Alexandria in space group Cmmm, lies 22 meV per atom below the crystal."]}, "run_times": {"this_property": ["Our DFT code, r²SCAN single point with density of states (8 atoms, 9×9×9 k-mesh, 16×16×16 k-mesh for the density of states): 21 s on 16 vCPUs (Intel Xeon)."]}}